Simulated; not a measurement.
{"formula": "Ti4Nb2Ge3C3", "space_group": "C2/c", "property": "Bader charges", "method": {"name": "r²SCAN, with Bader's analysis of the density", "program": "our DFT code", "known_error": "In our tests on over 100 crystals, our DFT code's and VASP's mean charges of an element differed by 0.01 e in the median, and by about 0.3 e at most, in perchlorates, where our DFT code's match a calculation with all the electrons."}, "notes": ["A Bader charge is not an oxidation state: in a salt it's usually smaller, and in an alloy it also counts how the atoms share the space.", "Our own script averages the atoms' charges, and gives any maximum of the density on a bond between two like atoms of a non-metal or metalloid to those atoms.", "Electrons between the atoms, as in an electride, count as an atom's unless the density has a maximum there."], "values": {"mean_charges_e": {"Ti": 1.52, "Nb": 1.38, "Ge": -0.98, "C": -1.97}, "mean_basin_volumes_Å3": {"Ti": 9.2, "Nb": 13.3, "Ge": 20.8, "C": 12.4}}, "structure": {"cell": {"a": 9.337, "b": 5.395, "c": 13.317, "beta": 103.48}, "sites": [["Ti", "8f", 0.1132, 0.082, 0.0899], ["Ti", "8f", 0.2194, 0.084, 0.4101], ["Nb", "8f", 0.053, 0.4159, 0.9068], ["Ge", "4e", 0, 0.9325, 0.25], ["Ge", "8f", 0.1747, 0.4085, 0.2499], ["C", "4c", 0.25, 0.25, 0], ["C", "8f", 0.0845, 0.2466, 0.5]], "relaxed_in": "r²SCAN", "starting_structure": "a calculated one from the Open Quantum Materials Database"}, "ground_state": {"method": "r²SCAN", "program": "our DFT code", "energy_above_hull_meV_per_atom": 18, "magnetic_order": "none"}, "run_times": {"this_property": ["Our DFT code, r²SCAN single point with Bader charges (24 atoms, 300 k-points): 36 s on 16 vCPUs (AMD EPYC)."]}}